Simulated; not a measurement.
{"formula": "YNi5Si3", "space_group": "Pnma", "property": "electric field gradients and quadrupole couplings", "method": {"name": "r²SCAN", "program": "our DFT code", "known_error": "In our tests on 74 crystals, 83 quadrupole couplings of various elements lay typically 10% from the measured ones, and within 25% four times in five, though small ones can be far off."}, "notes": ["The gradients are for atoms at rest. Vzz is the tensor's principal value of largest size. A coupling is the size of eQVzz/h, for the isotope's tabulated quadrupole moment Q (Stone, IAEA, INDC(NDS)-0833, 2021). A site's number counts its element's sites in the structure's order."], "caution": "Some of these results are doubtful; see the notes after them.", "structure": {"cell": {"a": 18.58, "b": 3.766, "c": 6.578}, "sites": [["Y", "4c", 0.1437, 0.25, 0.1231], ["Ni", "4c", 0.0155, 0.25, 0.3858], ["Ni", "4c", 0.1152, 0.25, 0.6446], ["Ni", "4c", 0.2932, 0.25, 0.9311], ["Ni", "4c", 0.3007, 0.25, 0.3143], ["Ni", "4c", 0.4945, 0.25, 0.6348], ["Si", "4c", 0.2372, 0.25, 0.6218], ["Si", "4c", 0.414, 0.25, 0.9217], ["Si", "4c", 0.4264, 0.25, 0.3432]], "relaxed_in": "r²SCAN", "starting_structure": "a calculated one from the Materials Project"}, "values": {"sites": {"Y": {"Vzz_1e21_V_per_m2": 2.54, "asymmetry": 0.22}, "Ni1": {"Vzz_1e21_V_per_m2": 1.82, "asymmetry": 0.21, "Vzz_axis": "at 53° to its shortest bond (to Si)", "isotope": "61Ni", "quadrupole_coupling_size_MHz": 7.15, "highest_NQR_line_MHz": 3.6}, "Ni2": {"Vzz_1e21_V_per_m2": -1.54, "asymmetry": 0.41, "Vzz_axis": "at 59° to its shortest bond (to Si)", "isotope": "61Ni", "quadrupole_coupling_size_MHz": 6.04, "highest_NQR_line_MHz": 3.1}, "Ni3": {"Vzz_1e21_V_per_m2": -2.71, "asymmetry": 0.54, "Vzz_axis": "at 62° to its shortest bond (to Si)", "isotope": "61Ni", "quadrupole_coupling_size_MHz": 10.6, "highest_NQR_line_MHz": 5.55}, "Ni4": {"Vzz_1e21_V_per_m2": -2.23, "asymmetry": 0.09, "Vzz_axis": "towards a neighbouring Ni", "isotope": "61Ni", "quadrupole_coupling_size_MHz": 8.73, "highest_NQR_line_MHz": 4.37}, "Ni5": {"Vzz_1e21_V_per_m2": -1.9, "asymmetry": 0.82, "Vzz_axis": "along b", "isotope": "61Ni", "quadrupole_coupling_size_MHz": 7.44, "highest_NQR_line_MHz": 4.12}, "Si1": {"Vzz_1e21_V_per_m2": 0.52, "asymmetry": 0.44}, "Si2": {"Vzz_1e21_V_per_m2": 3.38, "asymmetry": 0.66}, "Si3": {"Vzz_1e21_V_per_m2": -2.07, "asymmetry": 0.68}}}, "ground_state": {"method": "r²SCAN", "program": "our DFT code", "energy_above_hull_meV_per_atom": 0, "magnetic_order": "none"}, "notes_on_the_results": {"notes": ["By Löwdin's projections, Ni3's d orbitals hold 8.88 electrons, and dxy + dx²−y² − (dxz + dyz)/2 − dz² is +0.02, with z along the axis of Vzz; Ni4's d orbitals hold 8.87 electrons, and dxy + dx²−y² − (dxz + dyz)/2 − dz² is 0.00, with z along the axis of Vzz; Ni5's d orbitals hold 8.87 electrons, and dxy + dx²−y² − (dxz + dyz)/2 − dz² is −0.01, with z along the axis of Vzz. These counts move charge from anions to cations, so they compare only between sites with like neighbours, and to about 0.03 electron. A positive imbalance makes Vzz more positive, but uneven p orbitals, which aren't counted, often outweigh it.", "The gradient at Ni1, Ni2, Ni3, Ni4 and Ni5 is less sure than the known error says. In our repeats of gradients over 0.3 × 10²¹ V/m² that passed our other checks, our DFT code's and VASP's sizes differed by over a quarter at 17 of 48 sites of Ni and 12 of 44 of Ir, against 4% of all others.", "At Y, Si1, Si2 and Si3, a coarser mesh of k-points may change the gradient by up to a quarter, or by 0.04 × 10²¹ V/m² where it is small.", "Where the asymmetry is near 1, Vzz's sign and axis say little."]}, "run_times": {"this_property": ["Our DFT code, r²SCAN single point with electric field gradients, 2 runs (36 atoms): 50 s (140 k-points) and 66 s (216 k-points) on 16 vCPUs (AMD EPYC).", "Our DFT code, r²SCAN single point (36 atoms, 200 k-points): 75 s on 16 vCPUs (AMD EPYC).", "Together these used 51 vCPU-minutes."]}}